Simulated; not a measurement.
{"formula": "CoAs3", "space_group": "Im-3", "property": "the gap and the moments in a hybrid functional", "method": {"name": "a hybrid functional, starting from the crystal as relaxed in r²SCAN", "program": "dft", "settings": {"hybrid": "r2SCANh"}, "run_in": "r²SCANh", "as_run": ["The DFT code calculated the crystal as relaxed in r²SCAN, with no atom moved, in r²SCANh, which has 10% exact exchange at every range, with the rest of exchange and correlation from r²SCAN."], "in_general": "Bands and any moments are made self-consistent in the hybrid from the ground state's magnetic order, with atoms held and without spin–orbit coupling. The less a crystal screens, the more exact exchange it needs. In our tests against 125 nonmagnetic solids' measured gaps, HSE06 was mostly nearer where PBE0 gave under 5 eV, which averaged 0.5 too wide. PBE0 was nearer above. Beyond 6.5 eV both fell short. The DFT code gives the levels and the moments, and our own scripts find the band edges among them.", "caveats": ["If this gap lies between the filled and the empty d levels of Co, a hybrid may overstate it, since in pyrite HSE06 sets such levels over 1 eV farther apart than GW does (Zhang and Jiang, 2021, Front. Chem. 9, 747972)."]}, "notes": ["The DFT code calculated the crystal as relaxed in r²SCAN, with no atom moved, in r²SCANh, which has 10% exact exchange at every range, with the rest of exchange and correlation from r²SCAN."], "structure": {"cell": {"a": 8.201}, "sites": [["Co", "8c", 0.25, 0.25, 0.25], ["As", "24g", 0, 0.1507, 0.3418]], "relaxed_in": "r²SCAN", "starting_structure": "a measured one from the Crystallography Open Database"}, "values": {"band_gap_by_r²SCANh_in_eV": 0.64}, "notes_on_the_results": {"notes": ["Band gap (r²SCANh): 0.64 eV, direct, at Γ. If this gap lies between the filled and the empty d levels of Co, a hybrid may overstate it, since in pyrite HSE06 sets such levels over 1 eV farther apart than GW does (Zhang and Jiang, 2021, Front. Chem. 9, 747972). r²SCAN's own gap is 0.18 eV, and direct."]}, "run_times": {"this_calculation": ["r²SCANh single point (16 atoms, 4×4×4 k-mesh): 53 s on 16 vCPUs (AMD EPYC).", "r²SCANh single point with band energies, 2 runs (16 atoms, 4×4×4 k-mesh): 61 s (bands at 2 k-points) and 73 s (bands at 1 k-point) on 16 vCPUs (AMD EPYC).", "Together these used 50 vCPU-minutes."]}}